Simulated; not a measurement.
{"series": "Added H atoms in amorphous In–Sn–Zn oxide (In:Sn:Zn = 4:1:1)", "what_changes": "the site", "about": "These values are gathered from the members' own records, and the series may have further members that aren't given here. A pair of members is compared in the methods that have both. The methods disagree on it if two put it in opposite orders, each by more than any stated margin, and it's otherwise too close to tell if one is within that margin. Signs are counted likewise. A percentage is null where the mean size is within the margin. Agreement between methods doesn't show that they're right.", "quantities": [{"quantity": "the level (+1/−1) from the conduction edge, in eV", "methods_and_checks": ["Plane-wave PAW DFT, in periodic amorphous cells of 52 to 72 metal atoms that a learned potential quenched and r²SCAN relaxed. r²SCAN found the structures, and the hybrids are single points there. DD-PBE0 has 1/ε∞ of exact exchange, and HISS is a double range-separated hybrid. \"HSE06, relaxed\" is no single point, but has each structure converged again in HSE06. At each charge DFT relaxed starting structures about the site, and for a full shell that stayed there a learned potential proposed more. The lowest form at the site was taken, which needn't be the lowest in the cell. Where hops were searched, it then settled, step by step, into any lower minimum that it reaches with its electrons kept, either over less than 0.2 eV or, if that minimum is no hop away, by a way no higher than its lowest hop. Values are for the settled form unless they say otherwise. H was searched throughout one sphere, of radius 3.5 Å about an O, so its forms lie at different places. At +1 it's a hydroxyl. At −1 it was searched as H⁻ on metal, and separately as a hydroxyl beside two electrons that metals trap within 4.2 Å of the H, and a level takes the lower of those in each method unless it says otherwise. That second search mostly began by drawing two metals together as the O between them made way, or by making room for a lone pair on any Sn, Sb or Ge. It had no learned potential, hops or settling, so how fast its form arises is unknown, and charge 0 wasn't started from it. A formation energy has the Fermi level at the conduction edge, counts O from ½O₂ and H from ½H₂ at rest, and has Kumagai and Oba's correction for a charge's images. A level (q/q′) is the Fermi level at which those charges tie. Levels are counted from the same method's conduction edge in the perfect cell, with its atoms at rest, so a negative one is in the gap and a positive one in the band. A site that has no such form, as one that traps nothing, has no value. A random sample of defects was repeated, across some tens of amorphous oxides of In or Sn with various other cations. From each method's conduction edge, 136 levels lay on average 0.53 eV higher in r²SCAN than in the RPA with G₀W₀'s edge, and 0.38 higher in HSE06 (20 and 14% of G₀W₀'s gap). DD-PBE0's and HISS's differed from the RPA's by 2 and 4% of it (root mean squares), though their gaps are 19 and 23% wider. None of those was a one-electron level, or that of a hydroxyl's own search. Shallow forms may ionise in a larger cell. Nothing that this method gives for defects in this film has been checked against measurements. Against six measured amorphous oxides with Sn or Mg, HSE06's gaps were on average 31% too narrow, and HISS's and DD-PBE0's 12 and 15% off (root mean squares). What follows is of the same method in oxides of In, Ga and Zn alone. We found no measured thermodynamic level or formation energy of this defect in an amorphous film, so those and their trends with composition are unchecked. r²SCAN and HSE06 make H a shallow donor in crystalline ZnO, In₂O₃ and β-Ga₂O₃, as H or muonium is observed to be, while DD-PBE0 and HISS put its (+1/−1) level 0.3 eV under β-Ga₂O₃'s conduction edge. In dense amorphous InGaZnO₄ each method makes the lowest H⁺ stabler than the lowest H⁻ up to the conduction edge, in all eight cells, and in HSE06 no neutral atom was stable at any of 58 sites, as measured carriers and muons imply. A hydroxyl beside two trapped electrons, which was searched after that check, is stabler than the cell's lowest H⁺ at the edge in one of them in DD-PBE0 and HISS, and in none in r²SCAN or HSE06. With no bar set, H⁻'s filled level there (at the 50 or so sites where it stood out from the valence band) was on average 27% shallower in HSE06 than a measured state that grows with H but may be OH's, and 3 to 6% deeper in HISS and DD-PBE0. Five of hydrogen's harmonic wavenumbers in crystalline ZnO and In₂O₃ were 5.3% from measured ones in r²SCAN (root mean square, with the stretches' anharmonicity taken out), which just misses our bar of 5%. HSE06's gap of amorphous InGaZnO₄ is 21% under measured ones, and DD-PBE0's and HISS's are 8 to 9% over."], "members": [{"member": "cell 1, site 100", "note": "Its trapped form is shallow in r²SCAN.", "r²SCAN": 1.18, "HSE06": 0.94, "DD-PBE0": 0.65, "HISS": 0.54, "HSE06, relaxed": 0.9}, {"member": "cell 1, site 129", "r²SCAN": 1.51, "HSE06": 1.39, "DD-PBE0": 1.1, "HISS": 1.08, "HSE06, relaxed": 1.35}, {"member": "cell 1, site 82", "note": "Its trapped form is shallow in r²SCAN.", "r²SCAN": 1.36, "HSE06": 1.26, "DD-PBE0": 0.96, "HISS": 0.97, "HSE06, relaxed": 1.21}, {"member": "cell 2, site 126", "note": "Its trapped form is shallow in r²SCAN.", "r²SCAN": 0.92, "HSE06": 0.83, "HISS": 0.58, "HSE06, relaxed": 0.78}, {"member": "cell 2, site 140", "note": "Its trapped form is shallow in r²SCAN.", "r²SCAN": 1.31, "HSE06": 1.21, "DD-PBE0": 0.92, "HISS": 1.01, "HSE06, relaxed": 1.16}, {"member": "cell 2, site 80", "note": "Its defect led to a lower form of the cell.", "r²SCAN": 1.04, "HSE06": 0.92, "DD-PBE0": 0.62, "HISS": 0.65, "HSE06, relaxed": 0.88}, {"member": "cell 3, site 130", "note": "Its trapped form is shallow in r²SCAN.", "r²SCAN": 1.27, "HSE06": 1.18, "DD-PBE0": 0.88, "HISS": 0.81, "HSE06, relaxed": 1.11}, {"member": "cell 3, site 74", "note": "Its trapped form is shallow in r²SCAN.", "r²SCAN": 1.2, "HSE06": 1.11, "DD-PBE0": 0.81, "HISS": 0.83, "HSE06, relaxed": 1.05}, {"member": "cell 3, site 80", "note": "Its trapped form is shallow in r²SCAN.", "r²SCAN": 0.98, "HSE06": 0.85, "DD-PBE0": 0.56, "HISS": 0.49, "HSE06, relaxed": 0.8}, {"member": "cell 4, site 105", "note": "Its trapped form is shallow in r²SCAN.", "r²SCAN": 1.17, "HSE06": 1.06, "DD-PBE0": 0.77, "HISS": 0.83, "HSE06, relaxed": 0.99}, {"member": "cell 4, site 113", "note": "Its trapped form is shallow in r²SCAN.", "r²SCAN": 0.92, "HSE06": 0.76, "DD-PBE0": 0.47, "HISS": 0.44, "HSE06, relaxed": 0.72}, {"member": "cell 4, site 140", "note": "Its trapped form is shallow in r²SCAN.", "r²SCAN": 1.3, "HSE06": 1.18, "DD-PBE0": 0.9, "HISS": 0.92, "HSE06, relaxed": 1.13}, {"member": "cell 5, site 105", "r²SCAN": 0.78, "HSE06": 0.7, "DD-PBE0": 0.4, "HISS": 0.45, "HSE06, relaxed": 0.67}, {"member": "cell 5, site 115", "r²SCAN": 0.71, "HSE06": 0.58, "DD-PBE0": 0.28, "HISS": 0.23, "HSE06, relaxed": 0.54}, {"member": "cell 5, site 71", "note": "Its trapped form is shallow in r²SCAN.", "r²SCAN": 1.23, "HSE06": 1.16, "DD-PBE0": 0.87, "HISS": 0.9, "HSE06, relaxed": 1.11}, {"member": "cell 6, site 130", "note": "Its trapped form is shallow in r²SCAN.", "r²SCAN": 1.29, "HSE06": 1.17, "DD-PBE0": 0.88, "HISS": 0.84, "HSE06, relaxed": 1.12}, {"member": "cell 6, site 71", "note": "Its trapped form is shallow in r²SCAN.", "r²SCAN": 1.24, "HSE06": 1.08, "DD-PBE0": 0.79, "HISS": 0.81, "HSE06, relaxed": 1.03}, {"member": "cell 6, site 86", "r²SCAN": 1.75, "HSE06": 1.67, "DD-PBE0": 1.37, "HISS": 1.34, "HSE06, relaxed": 1.64}]}, {"quantity": "the level (+1/−1) from the conduction edge once each charge has made the most downhill of its lowest few hops, if any, in eV", "methods_and_checks": ["Plane-wave PAW DFT, in periodic amorphous cells of 52 to 72 metal atoms that a learned potential quenched and r²SCAN relaxed. r²SCAN found the structures, and the hybrids are single points there. DD-PBE0 has 1/ε∞ of exact exchange, and HISS is a double range-separated hybrid. \"HSE06, relaxed\" is no single point, but has each structure converged again in HSE06. At each charge DFT relaxed starting structures about the site, and for a full shell that stayed there a learned potential proposed more. The lowest form at the site was taken, which needn't be the lowest in the cell. Where hops were searched, it then settled, step by step, into any lower minimum that it reaches with its electrons kept, either over less than 0.2 eV or, if that minimum is no hop away, by a way no higher than its lowest hop. Values are for the settled form unless they say otherwise. H was searched throughout one sphere, of radius 3.5 Å about an O, so its forms lie at different places. At +1 it's a hydroxyl. At −1 it was searched as H⁻ on metal, and separately as a hydroxyl beside two electrons that metals trap within 4.2 Å of the H, and a level takes the lower of those in each method unless it says otherwise. That second search mostly began by drawing two metals together as the O between them made way, or by making room for a lone pair on any Sn, Sb or Ge. It had no learned potential, hops or settling, so how fast its form arises is unknown, and charge 0 wasn't started from it. A formation energy has the Fermi level at the conduction edge, counts O from ½O₂ and H from ½H₂ at rest, and has Kumagai and Oba's correction for a charge's images. A level (q/q′) is the Fermi level at which those charges tie. Levels are counted from the same method's conduction edge in the perfect cell, with its atoms at rest, so a negative one is in the gap and a positive one in the band. A site that has no such form, as one that traps nothing, has no value. A random sample of defects was repeated, across some tens of amorphous oxides of In or Sn with various other cations. From each method's conduction edge, 136 levels lay on average 0.53 eV higher in r²SCAN than in the RPA with G₀W₀'s edge, and 0.38 higher in HSE06 (20 and 14% of G₀W₀'s gap). DD-PBE0's and HISS's differed from the RPA's by 2 and 4% of it (root mean squares), though their gaps are 19 and 23% wider. None of those was a one-electron level, or that of a hydroxyl's own search. Shallow forms may ionise in a larger cell. Nothing that this method gives for defects in this film has been checked against measurements. Against six measured amorphous oxides with Sn or Mg, HSE06's gaps were on average 31% too narrow, and HISS's and DD-PBE0's 12 and 15% off (root mean squares). What follows is of the same method in oxides of In, Ga and Zn alone. We found no measured thermodynamic level or formation energy of this defect in an amorphous film, so those and their trends with composition are unchecked. r²SCAN and HSE06 make H a shallow donor in crystalline ZnO, In₂O₃ and β-Ga₂O₃, as H or muonium is observed to be, while DD-PBE0 and HISS put its (+1/−1) level 0.3 eV under β-Ga₂O₃'s conduction edge. In dense amorphous InGaZnO₄ each method makes the lowest H⁺ stabler than the lowest H⁻ up to the conduction edge, in all eight cells, and in HSE06 no neutral atom was stable at any of 58 sites, as measured carriers and muons imply. A hydroxyl beside two trapped electrons, which was searched after that check, is stabler than the cell's lowest H⁺ at the edge in one of them in DD-PBE0 and HISS, and in none in r²SCAN or HSE06. With no bar set, H⁻'s filled level there (at the 50 or so sites where it stood out from the valence band) was on average 27% shallower in HSE06 than a measured state that grows with H but may be OH's, and 3 to 6% deeper in HISS and DD-PBE0. Five of hydrogen's harmonic wavenumbers in crystalline ZnO and In₂O₃ were 5.3% from measured ones in r²SCAN (root mean square, with the stretches' anharmonicity taken out), which just misses our bar of 5%. HSE06's gap of amorphous InGaZnO₄ is 21% under measured ones, and DD-PBE0's and HISS's are 8 to 9% over."], "members": [{"member": "cell 1, site 100", "note": "Its trapped form is shallow in r²SCAN.", "r²SCAN": 1.18, "HSE06": 0.94, "DD-PBE0": 0.65, "HISS": 0.54, "HSE06, relaxed": 0.9}, {"member": "cell 1, site 129", "r²SCAN": 1.51, "HSE06": 1.39, "DD-PBE0": 1.1, "HISS": 1.08, "HSE06, relaxed": 1.35}, {"member": "cell 1, site 82", "note": "Its trapped form is shallow in r²SCAN.", "r²SCAN": 1.36, "HSE06": 1.26, "DD-PBE0": 0.96, "HISS": 0.97, "HSE06, relaxed": 1.21}, {"member": "cell 2, site 126", "note": "Its trapped form is shallow in r²SCAN.", "r²SCAN": 0.95, "HSE06": 0.87, "DD-PBE0": 0.58, "HISS": 0.65, "HSE06, relaxed": 0.83}, {"member": "cell 2, site 140", "note": "Its trapped form is shallow in r²SCAN.", "r²SCAN": 1.31, "HSE06": 1.21, "DD-PBE0": 0.92, "HISS": 1.01, "HSE06, relaxed": 1.16}, {"member": "cell 2, site 80", "note": "Its defect led to a lower form of the cell.", "r²SCAN": 1.04, "HSE06": 0.92, "DD-PBE0": 0.62, "HISS": 0.65, "HSE06, relaxed": 0.88}, {"member": "cell 3, site 130", "note": "Its trapped form is shallow in r²SCAN.", "r²SCAN": 1.36, "HSE06": 1.22, "DD-PBE0": 0.93, "HISS": 0.78, "HSE06, relaxed": 1.17}, {"member": "cell 3, site 74", "note": "Its trapped form is shallow in r²SCAN.", "r²SCAN": 1.2, "HSE06": 1.11, "DD-PBE0": 0.81, "HISS": 0.83, "HSE06, relaxed": 1.05}, {"member": "cell 3, site 80", "note": "Its trapped form is shallow in r²SCAN.", "r²SCAN": 1.19, "HSE06": 1.1, "DD-PBE0": 0.8, "HISS": 0.77, "HSE06, relaxed": 1.04}, {"member": "cell 4, site 105", "note": "Its trapped form is shallow in r²SCAN.", "r²SCAN": 1.17, "HSE06": 1.06, "DD-PBE0": 0.77, "HISS": 0.83, "HSE06, relaxed": 0.99}, {"member": "cell 4, site 113", "note": "Its trapped form is shallow in r²SCAN.", "r²SCAN": 0.92, "HSE06": 0.76, "DD-PBE0": 0.47, "HISS": 0.44, "HSE06, relaxed": 0.72}, {"member": "cell 4, site 140", "note": "Its trapped form is shallow in r²SCAN.", "r²SCAN": 1.3, "HSE06": 1.18, "DD-PBE0": 0.9, "HISS": 0.92, "HSE06, relaxed": 1.13}, {"member": "cell 5, site 105", "r²SCAN": 0.98, "HSE06": 0.89, "DD-PBE0": 0.59, "HISS": 0.62, "HSE06, relaxed": 0.86}, {"member": "cell 5, site 115", "r²SCAN": 0.71, "HSE06": 0.58, "DD-PBE0": 0.28, "HISS": 0.23, "HSE06, relaxed": 0.54}, {"member": "cell 5, site 71", "note": "Its trapped form is shallow in r²SCAN.", "r²SCAN": 1.23, "HSE06": 1.16, "DD-PBE0": 0.87, "HISS": 0.9, "HSE06, relaxed": 1.11}, {"member": "cell 6, site 130", "note": "Its trapped form is shallow in r²SCAN.", "r²SCAN": 1.59, "HSE06": 1.45, "DD-PBE0": 1.17, "HISS": 1.2, "HSE06, relaxed": 1.4}, {"member": "cell 6, site 71", "note": "Its trapped form is shallow in r²SCAN.", "r²SCAN": 0.9, "HSE06": 0.75, "DD-PBE0": 0.46, "HISS": 0.48, "HSE06, relaxed": 0.72}, {"member": "cell 6, site 86", "r²SCAN": 1.71, "HSE06": 1.56, "DD-PBE0": 1.27, "HISS": 1.16, "HSE06, relaxed": 1.53}], "agreement": {"margin": 0.05, "all methods": {"on_each_member's_sign": {"agree": 18, "disagree": 0}, "on_each_pair's_order": {"agree": 121, "disagree": 5, "too_close_to_tell": 27}}, "HSE06 against r²SCAN": {"on_each_member's_sign": {"agree": 18, "disagree": 0}, "on_each_pair's_order": {"agree": 129, "disagree": 0, "too_close_to_tell": 24}, "mean_difference": -0.122, "mean_absolute_difference_as_percent_of_the_mean_size": 10.2, "mean_absolute_difference_in_changes_between_members_as_percent_of_their_mean_size": 14.1}, "DD-PBE0 against r²SCAN": {"on_each_member's_sign": {"agree": 18, "disagree": 0}, "on_each_pair's_order": {"agree": 130, "disagree": 0, "too_close_to_tell": 23}, "mean_difference": -0.414, "mean_absolute_difference_as_percent_of_the_mean_size": 34.5, "mean_absolute_difference_in_changes_between_members_as_percent_of_their_mean_size": 13.4}, "HISS against r²SCAN": {"on_each_member's_sign": {"agree": 18, "disagree": 0}, "on_each_pair's_order": {"agree": 123, "disagree": 5, "too_close_to_tell": 25}, "mean_difference": -0.419, "mean_absolute_difference_as_percent_of_the_mean_size": 34.9, "mean_absolute_difference_in_changes_between_members_as_percent_of_their_mean_size": 35.4}, "HSE06, relaxed against r²SCAN": {"on_each_member's_sign": {"agree": 18, "disagree": 0}, "on_each_pair's_order": {"agree": 128, "disagree": 0, "too_close_to_tell": 25}, "mean_difference": -0.168, "mean_absolute_difference_as_percent_of_the_mean_size": 14.0, "mean_absolute_difference_in_changes_between_members_as_percent_of_their_mean_size": 13.0}}}, {"quantity": "the formation energy at charge +1, in eV", "methods_and_checks": ["Plane-wave PAW DFT, in periodic amorphous cells of 52 to 72 metal atoms that a learned potential quenched and r²SCAN relaxed. r²SCAN found the structures, and the hybrids are single points there. DD-PBE0 has 1/ε∞ of exact exchange, and HISS is a double range-separated hybrid. \"HSE06, relaxed\" is no single point, but has each structure converged again in HSE06. At each charge DFT relaxed starting structures about the site, and for a full shell that stayed there a learned potential proposed more. The lowest form at the site was taken, which needn't be the lowest in the cell. Where hops were searched, it then settled, step by step, into any lower minimum that it reaches with its electrons kept, either over less than 0.2 eV or, if that minimum is no hop away, by a way no higher than its lowest hop. Values are for the settled form unless they say otherwise. H was searched throughout one sphere, of radius 3.5 Å about an O, so its forms lie at different places. At +1 it's a hydroxyl. At −1 it was searched as H⁻ on metal, and separately as a hydroxyl beside two electrons that metals trap within 4.2 Å of the H, and a level takes the lower of those in each method unless it says otherwise. That second search mostly began by drawing two metals together as the O between them made way, or by making room for a lone pair on any Sn, Sb or Ge. It had no learned potential, hops or settling, so how fast its form arises is unknown, and charge 0 wasn't started from it. A formation energy has the Fermi level at the conduction edge, counts O from ½O₂ and H from ½H₂ at rest, and has Kumagai and Oba's correction for a charge's images. A level (q/q′) is the Fermi level at which those charges tie. Levels are counted from the same method's conduction edge in the perfect cell, with its atoms at rest, so a negative one is in the gap and a positive one in the band. A site that has no such form, as one that traps nothing, has no value. A random sample of defects was repeated, across some tens of amorphous oxides of In or Sn with various other cations. From each method's conduction edge, 136 levels lay on average 0.53 eV higher in r²SCAN than in the RPA with G₀W₀'s edge, and 0.38 higher in HSE06 (20 and 14% of G₀W₀'s gap). DD-PBE0's and HISS's differed from the RPA's by 2 and 4% of it (root mean squares), though their gaps are 19 and 23% wider. None of those was a one-electron level, or that of a hydroxyl's own search. Shallow forms may ionise in a larger cell. Nothing that this method gives for defects in this film has been checked against measurements. Against six measured amorphous oxides with Sn or Mg, HSE06's gaps were on average 31% too narrow, and HISS's and DD-PBE0's 12 and 15% off (root mean squares). What follows is of the same method in oxides of In, Ga and Zn alone. We found no measured thermodynamic level or formation energy of this defect in an amorphous film, so those and their trends with composition are unchecked. r²SCAN and HSE06 make H a shallow donor in crystalline ZnO, In₂O₃ and β-Ga₂O₃, as H or muonium is observed to be, while DD-PBE0 and HISS put its (+1/−1) level 0.3 eV under β-Ga₂O₃'s conduction edge. In dense amorphous InGaZnO₄ each method makes the lowest H⁺ stabler than the lowest H⁻ up to the conduction edge, in all eight cells, and in HSE06 no neutral atom was stable at any of 58 sites, as measured carriers and muons imply. A hydroxyl beside two trapped electrons, which was searched after that check, is stabler than the cell's lowest H⁺ at the edge in one of them in DD-PBE0 and HISS, and in none in r²SCAN or HSE06. With no bar set, H⁻'s filled level there (at the 50 or so sites where it stood out from the valence band) was on average 27% shallower in HSE06 than a measured state that grows with H but may be OH's, and 3 to 6% deeper in HISS and DD-PBE0. Five of hydrogen's harmonic wavenumbers in crystalline ZnO and In₂O₃ were 5.3% from measured ones in r²SCAN (root mean square, with the stretches' anharmonicity taken out), which just misses our bar of 5%. HSE06's gap of amorphous InGaZnO₄ is 21% under measured ones, and DD-PBE0's and HISS's are 8 to 9% over."], "members": [{"member": "cell 1, site 100", "note": "Its own metals are In2Zn.", "r²SCAN": -1.4, "HSE06": -1.15, "DD-PBE0": -0.86, "HISS": -0.63, "HSE06, relaxed": -1.11}, {"member": "cell 1, site 129", "note": "Its own metals are In2Zn.", "r²SCAN": -1.49, "HSE06": -1.39, "DD-PBE0": -1.09, "HISS": -1.07, "HSE06, relaxed": -1.33}, {"member": "cell 1, site 82", "note": "Its own metals are InSn.", "r²SCAN": -1.57, "HSE06": -1.46, "DD-PBE0": -1.17, "HISS": -1.11, "HSE06, relaxed": -1.42}, {"member": "cell 2, site 126", "note": "Its own metals are In3.", "r²SCAN": -1.09, "HSE06": -0.99, "DD-PBE0": -0.7, "HISS": -0.66, "HSE06, relaxed": -0.95}, {"member": "cell 2, site 140", "note": "Its own metals are SnZn2.", "r²SCAN": -1.52, "HSE06": -1.4, "DD-PBE0": -1.11, "HISS": -1.06, "HSE06, relaxed": -1.37}, {"member": "cell 2, site 80", "note": "Its own metals are In2. Its defect led to a lower form of the cell.", "r²SCAN": -0.78, "HSE06": -0.71, "DD-PBE0": -0.41, "HISS": -0.37}, {"member": "cell 3, site 130", "note": "Its own metals are In2Zn.", "r²SCAN": -1.32, "HSE06": -1.34, "DD-PBE0": -1.05, "HISS": -1.17, "HSE06, relaxed": -1.26}, {"member": "cell 3, site 74", "note": "Its own metals are In3.", "r²SCAN": -1.58, "HSE06": -1.67, "DD-PBE0": -1.38, "HISS": -1.6, "HSE06, relaxed": -1.62}, {"member": "cell 3, site 80", "note": "Its own metals are InSn.", "r²SCAN": -1.33, "HSE06": -1.24, "DD-PBE0": -0.94, "HISS": -0.94, "HSE06, relaxed": -1.18}, {"member": "cell 4, site 105", "note": "Its own metals are In2Zn.", "r²SCAN": -1.08, "HSE06": -0.98, "DD-PBE0": -0.69, "HISS": -0.65, "HSE06, relaxed": -0.89}, {"member": "cell 4, site 113", "note": "Its own metals are In2Zn.", "r²SCAN": -1.12, "HSE06": -1.01, "DD-PBE0": -0.72, "HISS": -0.65, "HSE06, relaxed": -0.97}, {"member": "cell 4, site 140", "note": "Its own metals are In2.", "r²SCAN": -1.42, "HSE06": -1.34, "DD-PBE0": -1.05, "HISS": -1.02, "HSE06, relaxed": -1.29}, {"member": "cell 5, site 105", "note": "Its own metals are In2.", "r²SCAN": -1.09, "HSE06": -0.96, "DD-PBE0": -0.66, "HISS": -0.6, "HSE06, relaxed": -0.93}, {"member": "cell 5, site 115", "note": "Its own metals are InSnZn.", "r²SCAN": -1.41, "HSE06": -1.24, "DD-PBE0": -0.95, "HISS": -0.9, "HSE06, relaxed": -1.2}, {"member": "cell 5, site 71", "note": "Its own metals are In2Zn.", "r²SCAN": -1.83, "HSE06": -1.71, "DD-PBE0": -1.42, "HISS": -1.41, "HSE06, relaxed": -1.67}, {"member": "cell 6, site 130", "note": "Its own metals are In3.", "r²SCAN": -1.07, "HSE06": -0.96, "DD-PBE0": -0.66, "HISS": -0.6, "HSE06, relaxed": -0.93}, {"member": "cell 6, site 71", "note": "Its own metals are In3.", "r²SCAN": -1.04, "HSE06": -0.93, "DD-PBE0": -0.64, "HISS": -0.62, "HSE06, relaxed": -0.9}, {"member": "cell 6, site 86", "note": "Its own metals are In3.", "r²SCAN": -0.98, "HSE06": -0.92, "DD-PBE0": -0.63, "HISS": -0.59, "HSE06, relaxed": -0.9}]}, {"quantity": "the formation energy at charge −1, in eV", "methods_and_checks": ["Plane-wave PAW DFT, in periodic amorphous cells of 52 to 72 metal atoms that a learned potential quenched and r²SCAN relaxed. r²SCAN found the structures, and the hybrids are single points there. DD-PBE0 has 1/ε∞ of exact exchange, and HISS is a double range-separated hybrid. \"HSE06, relaxed\" is no single point, but has each structure converged again in HSE06. At each charge DFT relaxed starting structures about the site, and for a full shell that stayed there a learned potential proposed more. The lowest form at the site was taken, which needn't be the lowest in the cell. Where hops were searched, it then settled, step by step, into any lower minimum that it reaches with its electrons kept, either over less than 0.2 eV or, if that minimum is no hop away, by a way no higher than its lowest hop. Values are for the settled form unless they say otherwise. H was searched throughout one sphere, of radius 3.5 Å about an O, so its forms lie at different places. At +1 it's a hydroxyl. At −1 it was searched as H⁻ on metal, and separately as a hydroxyl beside two electrons that metals trap within 4.2 Å of the H, and a level takes the lower of those in each method unless it says otherwise. That second search mostly began by drawing two metals together as the O between them made way, or by making room for a lone pair on any Sn, Sb or Ge. It had no learned potential, hops or settling, so how fast its form arises is unknown, and charge 0 wasn't started from it. A formation energy has the Fermi level at the conduction edge, counts O from ½O₂ and H from ½H₂ at rest, and has Kumagai and Oba's correction for a charge's images. A level (q/q′) is the Fermi level at which those charges tie. Levels are counted from the same method's conduction edge in the perfect cell, with its atoms at rest, so a negative one is in the gap and a positive one in the band. A site that has no such form, as one that traps nothing, has no value. A random sample of defects was repeated, across some tens of amorphous oxides of In or Sn with various other cations. From each method's conduction edge, 136 levels lay on average 0.53 eV higher in r²SCAN than in the RPA with G₀W₀'s edge, and 0.38 higher in HSE06 (20 and 14% of G₀W₀'s gap). DD-PBE0's and HISS's differed from the RPA's by 2 and 4% of it (root mean squares), though their gaps are 19 and 23% wider. None of those was a one-electron level, or that of a hydroxyl's own search. Shallow forms may ionise in a larger cell. Nothing that this method gives for defects in this film has been checked against measurements. Against six measured amorphous oxides with Sn or Mg, HSE06's gaps were on average 31% too narrow, and HISS's and DD-PBE0's 12 and 15% off (root mean squares). What follows is of the same method in oxides of In, Ga and Zn alone. We found no measured thermodynamic level or formation energy of this defect in an amorphous film, so those and their trends with composition are unchecked. r²SCAN and HSE06 make H a shallow donor in crystalline ZnO, In₂O₃ and β-Ga₂O₃, as H or muonium is observed to be, while DD-PBE0 and HISS put its (+1/−1) level 0.3 eV under β-Ga₂O₃'s conduction edge. In dense amorphous InGaZnO₄ each method makes the lowest H⁺ stabler than the lowest H⁻ up to the conduction edge, in all eight cells, and in HSE06 no neutral atom was stable at any of 58 sites, as measured carriers and muons imply. A hydroxyl beside two trapped electrons, which was searched after that check, is stabler than the cell's lowest H⁺ at the edge in one of them in DD-PBE0 and HISS, and in none in r²SCAN or HSE06. With no bar set, H⁻'s filled level there (at the 50 or so sites where it stood out from the valence band) was on average 27% shallower in HSE06 than a measured state that grows with H but may be OH's, and 3 to 6% deeper in HISS and DD-PBE0. Five of hydrogen's harmonic wavenumbers in crystalline ZnO and In₂O₃ were 5.3% from measured ones in r²SCAN (root mean square, with the stretches' anharmonicity taken out), which just misses our bar of 5%. HSE06's gap of amorphous InGaZnO₄ is 21% under measured ones, and DD-PBE0's and HISS's are 8 to 9% over."], "members": [{"member": "cell 1, site 100", "note": "Its trapped form is shallow in r²SCAN.", "r²SCAN": 0.97, "HSE06": 0.74, "DD-PBE0": 0.45, "HISS": 0.46, "HSE06, relaxed": 0.69}, {"member": "cell 1, site 129", "r²SCAN": 1.53, "HSE06": 1.4, "DD-PBE0": 1.1, "HISS": 1.09, "HSE06, relaxed": 1.37}, {"member": "cell 1, site 82", "note": "Its trapped form is shallow in r²SCAN.", "r²SCAN": 1.14, "HSE06": 1.05, "DD-PBE0": 0.76, "HISS": 0.82, "HSE06, relaxed": 1.0}, {"member": "cell 2, site 126", "note": "Its trapped form is shallow in r²SCAN.", "r²SCAN": 0.75, "HSE06": 0.67, "DD-PBE0": 0.37, "HISS": 0.5, "HSE06, relaxed": 0.62}, {"member": "cell 2, site 140", "note": "Its trapped form is shallow in r²SCAN.", "r²SCAN": 1.1, "HSE06": 1.01, "DD-PBE0": 0.73, "HISS": 0.97, "HSE06, relaxed": 0.95}, {"member": "cell 2, site 80", "note": "Its defect led to a lower form of the cell.", "r²SCAN": 1.29, "HSE06": 1.12, "DD-PBE0": 0.82, "HISS": 0.93, "HSE06, relaxed": 1.09}, {"member": "cell 3, site 130", "note": "Its trapped form is shallow in r²SCAN.", "r²SCAN": 1.22, "HSE06": 1.01, "DD-PBE0": 0.72, "HISS": 0.44, "HSE06, relaxed": 0.97}, {"member": "cell 3, site 74", "note": "Its trapped form is shallow in r²SCAN.", "r²SCAN": 0.82, "HSE06": 0.54, "DD-PBE0": 0.24, "HISS": 0.07, "HSE06, relaxed": 0.48}, {"member": "cell 3, site 80", "note": "Its trapped form is shallow in r²SCAN.", "r²SCAN": 0.63, "HSE06": 0.46, "DD-PBE0": 0.17, "HISS": 0.04, "HSE06, relaxed": 0.42}, {"member": "cell 4, site 105", "note": "Its trapped form is shallow in r²SCAN.", "r²SCAN": 1.26, "HSE06": 1.14, "DD-PBE0": 0.85, "HISS": 1.01, "HSE06, relaxed": 1.09}, {"member": "cell 4, site 113", "note": "Its trapped form is shallow in r²SCAN.", "r²SCAN": 0.71, "DD-PBE0": 0.23, "HISS": 0.22, "HSE06, relaxed": 0.47}, {"member": "cell 4, site 140", "note": "Its trapped form is shallow in r²SCAN.", "r²SCAN": 1.17, "HSE06": 1.03, "DD-PBE0": 0.76, "HISS": 0.82, "HSE06, relaxed": 0.97}, {"member": "cell 5, site 105", "r²SCAN": 0.46, "HSE06": 0.45, "DD-PBE0": 0.14, "HISS": 0.29, "HSE06, relaxed": 0.41}, {"member": "cell 5, site 115", "r²SCAN": 0.0, "HSE06": -0.08, "DD-PBE0": -0.39, "HISS": -0.45, "HSE06, relaxed": -0.13}, {"member": "cell 5, site 71", "note": "Its trapped form is shallow in r²SCAN.", "r²SCAN": 0.64, "HSE06": 0.62, "DD-PBE0": 0.33, "HISS": 0.4, "HSE06, relaxed": 0.55}, {"member": "cell 6, site 130", "note": "Its trapped form is shallow in r²SCAN.", "r²SCAN": 1.5, "HSE06": 1.38, "DD-PBE0": 1.1, "HISS": 1.08, "HSE06, relaxed": 1.3}, {"member": "cell 6, site 71", "note": "Its trapped form is shallow in r²SCAN.", "r²SCAN": 1.43, "HSE06": 1.22, "DD-PBE0": 0.94, "HISS": 1.01, "HSE06, relaxed": 1.15}, {"member": "cell 6, site 86", "r²SCAN": 2.51, "HSE06": 2.42, "DD-PBE0": 2.12, "HISS": 2.09, "HSE06, relaxed": 2.38}]}, {"quantity": "the level (+1/−1) from the conduction edge with H⁻ alone at −1, in eV", "methods_and_checks": ["Plane-wave PAW DFT, in periodic amorphous cells of 52 to 72 metal atoms that a learned potential quenched and r²SCAN relaxed. r²SCAN found the structures, and the hybrids are single points there. DD-PBE0 has 1/ε∞ of exact exchange, and HISS is a double range-separated hybrid. \"HSE06, relaxed\" is no single point, but has each structure converged again in HSE06. At each charge DFT relaxed starting structures about the site, and for a full shell that stayed there a learned potential proposed more. The lowest form at the site was taken, which needn't be the lowest in the cell. Where hops were searched, it then settled, step by step, into any lower minimum that it reaches with its electrons kept, either over less than 0.2 eV or, if that minimum is no hop away, by a way no higher than its lowest hop. Values are for the settled form unless they say otherwise. H was searched throughout one sphere, of radius 3.5 Å about an O, so its forms lie at different places. At +1 it's a hydroxyl. At −1 it was searched as H⁻ on metal, and separately as a hydroxyl beside two electrons that metals trap within 4.2 Å of the H, and a level takes the lower of those in each method unless it says otherwise. That second search mostly began by drawing two metals together as the O between them made way, or by making room for a lone pair on any Sn, Sb or Ge. It had no learned potential, hops or settling, so how fast its form arises is unknown, and charge 0 wasn't started from it. A formation energy has the Fermi level at the conduction edge, counts O from ½O₂ and H from ½H₂ at rest, and has Kumagai and Oba's correction for a charge's images. A level (q/q′) is the Fermi level at which those charges tie. Levels are counted from the same method's conduction edge in the perfect cell, with its atoms at rest, so a negative one is in the gap and a positive one in the band. A site that has no such form, as one that traps nothing, has no value. A random sample of defects was repeated, across some tens of amorphous oxides of In or Sn with various other cations. From each method's conduction edge, 136 levels lay on average 0.53 eV higher in r²SCAN than in the RPA with G₀W₀'s edge, and 0.38 higher in HSE06 (20 and 14% of G₀W₀'s gap). DD-PBE0's and HISS's differed from the RPA's by 2 and 4% of it (root mean squares), though their gaps are 19 and 23% wider. None of those was a one-electron level, or that of a hydroxyl's own search. Shallow forms may ionise in a larger cell. Nothing that this method gives for defects in this film has been checked against measurements. Against six measured amorphous oxides with Sn or Mg, HSE06's gaps were on average 31% too narrow, and HISS's and DD-PBE0's 12 and 15% off (root mean squares). What follows is of the same method in oxides of In, Ga and Zn alone. We found no measured thermodynamic level or formation energy of this defect in an amorphous film, so those and their trends with composition are unchecked. r²SCAN and HSE06 make H a shallow donor in crystalline ZnO, In₂O₃ and β-Ga₂O₃, as H or muonium is observed to be, while DD-PBE0 and HISS put its (+1/−1) level 0.3 eV under β-Ga₂O₃'s conduction edge. In dense amorphous InGaZnO₄ each method makes the lowest H⁺ stabler than the lowest H⁻ up to the conduction edge, in all eight cells, and in HSE06 no neutral atom was stable at any of 58 sites, as measured carriers and muons imply. A hydroxyl beside two trapped electrons, which was searched after that check, is stabler than the cell's lowest H⁺ at the edge in one of them in DD-PBE0 and HISS, and in none in r²SCAN or HSE06. With no bar set, H⁻'s filled level there (at the 50 or so sites where it stood out from the valence band) was on average 27% shallower in HSE06 than a measured state that grows with H but may be OH's, and 3 to 6% deeper in HISS and DD-PBE0. Five of hydrogen's harmonic wavenumbers in crystalline ZnO and In₂O₃ were 5.3% from measured ones in r²SCAN (root mean square, with the stretches' anharmonicity taken out), which just misses our bar of 5%. HSE06's gap of amorphous InGaZnO₄ is 21% under measured ones, and DD-PBE0's and HISS's are 8 to 9% over."], "members": [{"member": "cell 1, site 100", "r²SCAN": 1.67, "HSE06": 1.51, "DD-PBE0": 1.22, "HISS": 1.06, "HSE06, relaxed": 1.48}, {"member": "cell 1, site 129", "r²SCAN": 1.51, "HSE06": 1.44, "DD-PBE0": 1.14, "HISS": 1.13, "HSE06, relaxed": 1.39}, {"member": "cell 1, site 82", "r²SCAN": 1.71, "HSE06": 1.57, "DD-PBE0": 1.27, "HISS": 1.16, "HSE06, relaxed": 1.53}, {"member": "cell 2, site 126", "r²SCAN": 1.11, "HSE06": 1.01, "DD-PBE0": 0.71, "HISS": 0.58, "HSE06, relaxed": 0.97}, {"member": "cell 2, site 140", "r²SCAN": 1.78, "HSE06": 1.65, "DD-PBE0": 1.36, "HISS": 1.25, "HSE06, relaxed": 1.61}, {"member": "cell 2, site 80", "note": "Its defect led to a lower form of the cell.", "r²SCAN": 1.14, "HSE06": 1.09, "DD-PBE0": 0.79, "HISS": 0.79}, {"member": "cell 3, site 130", "r²SCAN": 1.31, "HSE06": 1.21, "DD-PBE0": 0.91, "HISS": 0.81, "HSE06, relaxed": 1.15}, {"member": "cell 3, site 74", "r²SCAN": 1.78, "HSE06": 1.61, "DD-PBE0": 1.32, "HISS": 1.2, "HSE06, relaxed": 1.55}, {"member": "cell 3, site 80", "r²SCAN": 1.31, "HSE06": 1.16, "DD-PBE0": 0.86, "HISS": 0.69, "HSE06, relaxed": 1.1}, {"member": "cell 4, site 105", "r²SCAN": 1.34, "HSE06": 1.28, "DD-PBE0": 0.99, "HISS": 0.98, "HSE06, relaxed": 1.21}, {"member": "cell 4, site 113", "r²SCAN": 1.28, "HSE06": 1.15, "DD-PBE0": 0.85, "HISS": 0.72, "HSE06, relaxed": 1.12}, {"member": "cell 4, site 140", "r²SCAN": 1.5, "HSE06": 1.4, "DD-PBE0": 1.11, "HISS": 1.04, "HSE06, relaxed": 1.36}, {"member": "cell 5, site 105", "r²SCAN": 1.26, "HSE06": 1.15, "DD-PBE0": 0.85, "HISS": 0.78, "HSE06, relaxed": 1.1}, {"member": "cell 5, site 115", "r²SCAN": 1.68, "HSE06": 1.55, "DD-PBE0": 1.25, "HISS": 1.22, "HSE06, relaxed": 1.51}, {"member": "cell 5, site 71", "r²SCAN": 1.56, "HSE06": 1.52, "DD-PBE0": 1.22, "HISS": 1.21, "HSE06, relaxed": 1.47}, {"member": "cell 6, site 130", "r²SCAN": 1.37, "HSE06": 1.25, "DD-PBE0": 0.96, "HISS": 0.84, "HSE06, relaxed": 1.22}, {"member": "cell 6, site 71", "r²SCAN": 1.41, "HSE06": 1.28, "DD-PBE0": 0.99, "HISS": 0.93, "HSE06, relaxed": 1.25}, {"member": "cell 6, site 86", "r²SCAN": 1.75, "HSE06": 1.67, "DD-PBE0": 1.37, "HISS": 1.34, "HSE06, relaxed": 1.64}], "agreement": {"margin": 0.05, "all methods": {"on_each_member's_sign": {"agree": 18, "disagree": 0}, "on_each_pair's_order": {"agree": 115, "disagree": 4, "too_close_to_tell": 34}}, "HSE06 against r²SCAN": {"on_each_member's_sign": {"agree": 18, "disagree": 0}, "on_each_pair's_order": {"agree": 127, "disagree": 0, "too_close_to_tell": 26}, "mean_difference": -0.109, "mean_absolute_difference_as_percent_of_the_mean_size": 7.4, "mean_absolute_difference_in_changes_between_members_as_percent_of_their_mean_size": 17.0}, "DD-PBE0 against r²SCAN": {"on_each_member's_sign": {"agree": 18, "disagree": 0}, "on_each_pair's_order": {"agree": 127, "disagree": 0, "too_close_to_tell": 26}, "mean_difference": -0.406, "mean_absolute_difference_as_percent_of_the_mean_size": 27.6, "mean_absolute_difference_in_changes_between_members_as_percent_of_their_mean_size": 16.4}, "HISS against r²SCAN": {"on_each_member's_sign": {"agree": 18, "disagree": 0}, "on_each_pair's_order": {"agree": 115, "disagree": 4, "too_close_to_tell": 34}, "mean_difference": -0.486, "mean_absolute_difference_as_percent_of_the_mean_size": 33.0, "mean_absolute_difference_in_changes_between_members_as_percent_of_their_mean_size": 39.4}, "HSE06, relaxed against r²SCAN": {"on_each_member's_sign": {"agree": 17, "disagree": 0}, "on_each_pair's_order": {"agree": 112, "disagree": 0, "too_close_to_tell": 24}, "mean_difference": -0.157, "mean_absolute_difference_as_percent_of_the_mean_size": 10.5, "mean_absolute_difference_in_changes_between_members_as_percent_of_their_mean_size": 16.2}}}, {"quantity": "the formation energy at charge −1 with H⁻ alone, in eV", "methods_and_checks": ["Plane-wave PAW DFT, in periodic amorphous cells of 52 to 72 metal atoms that a learned potential quenched and r²SCAN relaxed. r²SCAN found the structures, and the hybrids are single points there. DD-PBE0 has 1/ε∞ of exact exchange, and HISS is a double range-separated hybrid. \"HSE06, relaxed\" is no single point, but has each structure converged again in HSE06. At each charge DFT relaxed starting structures about the site, and for a full shell that stayed there a learned potential proposed more. The lowest form at the site was taken, which needn't be the lowest in the cell. Where hops were searched, it then settled, step by step, into any lower minimum that it reaches with its electrons kept, either over less than 0.2 eV or, if that minimum is no hop away, by a way no higher than its lowest hop. Values are for the settled form unless they say otherwise. H was searched throughout one sphere, of radius 3.5 Å about an O, so its forms lie at different places. At +1 it's a hydroxyl. At −1 it was searched as H⁻ on metal, and separately as a hydroxyl beside two electrons that metals trap within 4.2 Å of the H, and a level takes the lower of those in each method unless it says otherwise. That second search mostly began by drawing two metals together as the O between them made way, or by making room for a lone pair on any Sn, Sb or Ge. It had no learned potential, hops or settling, so how fast its form arises is unknown, and charge 0 wasn't started from it. A formation energy has the Fermi level at the conduction edge, counts O from ½O₂ and H from ½H₂ at rest, and has Kumagai and Oba's correction for a charge's images. A level (q/q′) is the Fermi level at which those charges tie. Levels are counted from the same method's conduction edge in the perfect cell, with its atoms at rest, so a negative one is in the gap and a positive one in the band. A site that has no such form, as one that traps nothing, has no value. A random sample of defects was repeated, across some tens of amorphous oxides of In or Sn with various other cations. From each method's conduction edge, 136 levels lay on average 0.53 eV higher in r²SCAN than in the RPA with G₀W₀'s edge, and 0.38 higher in HSE06 (20 and 14% of G₀W₀'s gap). DD-PBE0's and HISS's differed from the RPA's by 2 and 4% of it (root mean squares), though their gaps are 19 and 23% wider. None of those was a one-electron level, or that of a hydroxyl's own search. Shallow forms may ionise in a larger cell. Nothing that this method gives for defects in this film has been checked against measurements. Against six measured amorphous oxides with Sn or Mg, HSE06's gaps were on average 31% too narrow, and HISS's and DD-PBE0's 12 and 15% off (root mean squares). What follows is of the same method in oxides of In, Ga and Zn alone. We found no measured thermodynamic level or formation energy of this defect in an amorphous film, so those and their trends with composition are unchecked. r²SCAN and HSE06 make H a shallow donor in crystalline ZnO, In₂O₃ and β-Ga₂O₃, as H or muonium is observed to be, while DD-PBE0 and HISS put its (+1/−1) level 0.3 eV under β-Ga₂O₃'s conduction edge. In dense amorphous InGaZnO₄ each method makes the lowest H⁺ stabler than the lowest H⁻ up to the conduction edge, in all eight cells, and in HSE06 no neutral atom was stable at any of 58 sites, as measured carriers and muons imply. A hydroxyl beside two trapped electrons, which was searched after that check, is stabler than the cell's lowest H⁺ at the edge in one of them in DD-PBE0 and HISS, and in none in r²SCAN or HSE06. With no bar set, H⁻'s filled level there (at the 50 or so sites where it stood out from the valence band) was on average 27% shallower in HSE06 than a measured state that grows with H but may be OH's, and 3 to 6% deeper in HISS and DD-PBE0. Five of hydrogen's harmonic wavenumbers in crystalline ZnO and In₂O₃ were 5.3% from measured ones in r²SCAN (root mean square, with the stretches' anharmonicity taken out), which just misses our bar of 5%. HSE06's gap of amorphous InGaZnO₄ is 21% under measured ones, and DD-PBE0's and HISS's are 8 to 9% over."], "members": [{"member": "cell 1, site 100", "note": "Its own metals are In2.", "r²SCAN": 1.95, "HSE06": 1.88, "DD-PBE0": 1.58, "HISS": 1.5, "HSE06, relaxed": 1.84}, {"member": "cell 1, site 129", "note": "Its own metals are InSn.", "r²SCAN": 1.53, "HSE06": 1.49, "DD-PBE0": 1.19, "HISS": 1.19, "HSE06, relaxed": 1.45}, {"member": "cell 1, site 82", "note": "Its own metals are Sn.", "r²SCAN": 1.85, "HSE06": 1.68, "DD-PBE0": 1.38, "HISS": 1.21, "HSE06, relaxed": 1.64}, {"member": "cell 2, site 126", "note": "Its own metals are In2.", "r²SCAN": 1.14, "HSE06": 1.02, "DD-PBE0": 0.72, "HISS": 0.5, "HSE06, relaxed": 0.99}, {"member": "cell 2, site 140", "note": "Its own metals are InZn.", "r²SCAN": 2.05, "HSE06": 1.91, "DD-PBE0": 1.61, "HISS": 1.45, "HSE06, relaxed": 1.85}, {"member": "cell 2, site 80", "note": "Its own metals are In2. Its defect led to a lower form of the cell.", "r²SCAN": 1.49, "HSE06": 1.47, "DD-PBE0": 1.17, "HISS": 1.2}, {"member": "cell 3, site 130", "note": "Its own metals are In2.", "r²SCAN": 1.3, "HSE06": 1.07, "DD-PBE0": 0.77, "HISS": 0.44, "HSE06, relaxed": 1.03}, {"member": "cell 3, site 74", "note": "Its own metals are In.", "r²SCAN": 1.97, "HSE06": 1.56, "DD-PBE0": 1.26, "HISS": 0.81, "HSE06, relaxed": 1.49}, {"member": "cell 3, site 80", "note": "Its own metals are In2.", "r²SCAN": 1.3, "HSE06": 1.07, "DD-PBE0": 0.77, "HISS": 0.44, "HSE06, relaxed": 1.03}, {"member": "cell 4, site 105", "note": "Its own metals are In2.", "r²SCAN": 1.6, "HSE06": 1.59, "DD-PBE0": 1.29, "HISS": 1.32, "HSE06, relaxed": 1.54}, {"member": "cell 4, site 113", "note": "Its own metals are In2.", "r²SCAN": 1.43, "HSE06": 1.3, "DD-PBE0": 0.99, "HISS": 0.79, "HSE06, relaxed": 1.28}, {"member": "cell 4, site 140", "note": "Its own metals are SnZn.", "r²SCAN": 1.58, "HSE06": 1.46, "DD-PBE0": 1.17, "HISS": 1.05, "HSE06, relaxed": 1.42}, {"member": "cell 5, site 105", "note": "Its own metals are In2.", "r²SCAN": 1.43, "HSE06": 1.34, "DD-PBE0": 1.04, "HISS": 0.96, "HSE06, relaxed": 1.27}, {"member": "cell 5, site 115", "note": "Its own metals are In2.", "r²SCAN": 1.95, "HSE06": 1.86, "DD-PBE0": 1.56, "HISS": 1.54, "HSE06, relaxed": 1.82}, {"member": "cell 5, site 71", "note": "Its own metals are InZn.", "r²SCAN": 1.3, "HSE06": 1.32, "DD-PBE0": 1.02, "HISS": 1.01, "HSE06, relaxed": 1.27}, {"member": "cell 6, site 130", "note": "Its own metals are In2Zn.", "r²SCAN": 1.67, "HSE06": 1.55, "DD-PBE0": 1.25, "HISS": 1.08, "HSE06, relaxed": 1.51}, {"member": "cell 6, site 71", "note": "Its own metals are In2.", "r²SCAN": 1.77, "HSE06": 1.63, "DD-PBE0": 1.34, "HISS": 1.24, "HSE06, relaxed": 1.59}, {"member": "cell 6, site 86", "note": "Its own metals are In2.", "r²SCAN": 2.51, "HSE06": 2.42, "DD-PBE0": 2.12, "HISS": 2.09, "HSE06, relaxed": 2.38}], "agreement": {"margin": 0.05, "all methods": {"on_each_member's_sign": {"agree": 18, "disagree": 0}, "on_each_pair's_order": {"agree": 114, "disagree": 19, "too_close_to_tell": 20}}, "HSE06 against r²SCAN": {"on_each_member's_sign": {"agree": 18, "disagree": 0}, "on_each_pair's_order": {"agree": 129, "disagree": 2, "too_close_to_tell": 22}, "mean_difference": -0.122, "mean_absolute_difference_as_percent_of_the_mean_size": 7.5, "mean_absolute_difference_in_changes_between_members_as_percent_of_their_mean_size": 26.8}, "DD-PBE0 against r²SCAN": {"on_each_member's_sign": {"agree": 18, "disagree": 0}, "on_each_pair's_order": {"agree": 129, "disagree": 2, "too_close_to_tell": 22}, "mean_difference": -0.422, "mean_absolute_difference_as_percent_of_the_mean_size": 25.5, "mean_absolute_difference_in_changes_between_members_as_percent_of_their_mean_size": 26.8}, "HISS against r²SCAN": {"on_each_member's_sign": {"agree": 18, "disagree": 0}, "on_each_pair's_order": {"agree": 114, "disagree": 19, "too_close_to_tell": 20}, "mean_difference": -0.556, "mean_absolute_difference_as_percent_of_the_mean_size": 33.5, "mean_absolute_difference_in_changes_between_members_as_percent_of_their_mean_size": 65.1}, "HSE06, relaxed against r²SCAN": {"on_each_member's_sign": {"agree": 17, "disagree": 0}, "on_each_pair's_order": {"agree": 113, "disagree": 2, "too_close_to_tell": 21}, "mean_difference": -0.172, "mean_absolute_difference_as_percent_of_the_mean_size": 10.3, "mean_absolute_difference_in_changes_between_members_as_percent_of_their_mean_size": 26.2}}}, {"quantity": "the energy at charge −1 of the hydroxyl beside trapped electrons, over H⁻'s, in eV", "methods_and_checks": ["Plane-wave PAW DFT, in periodic amorphous cells of 52 to 72 metal atoms that a learned potential quenched and r²SCAN relaxed. r²SCAN found the structures, and the hybrids are single points there. DD-PBE0 has 1/ε∞ of exact exchange, and HISS is a double range-separated hybrid. \"HSE06, relaxed\" is no single point, but has each structure converged again in HSE06. At each charge DFT relaxed starting structures about the site, and for a full shell that stayed there a learned potential proposed more. The lowest form at the site was taken, which needn't be the lowest in the cell. Where hops were searched, it then settled, step by step, into any lower minimum that it reaches with its electrons kept, either over less than 0.2 eV or, if that minimum is no hop away, by a way no higher than its lowest hop. Values are for the settled form unless they say otherwise. H was searched throughout one sphere, of radius 3.5 Å about an O, so its forms lie at different places. At +1 it's a hydroxyl. At −1 it was searched as H⁻ on metal, and separately as a hydroxyl beside two electrons that metals trap within 4.2 Å of the H, and a level takes the lower of those in each method unless it says otherwise. That second search mostly began by drawing two metals together as the O between them made way, or by making room for a lone pair on any Sn, Sb or Ge. It had no learned potential, hops or settling, so how fast its form arises is unknown, and charge 0 wasn't started from it. A formation energy has the Fermi level at the conduction edge, counts O from ½O₂ and H from ½H₂ at rest, and has Kumagai and Oba's correction for a charge's images. A level (q/q′) is the Fermi level at which those charges tie. Levels are counted from the same method's conduction edge in the perfect cell, with its atoms at rest, so a negative one is in the gap and a positive one in the band. A site that has no such form, as one that traps nothing, has no value. A random sample of defects was repeated, across some tens of amorphous oxides of In or Sn with various other cations. From each method's conduction edge, 136 levels lay on average 0.53 eV higher in r²SCAN than in the RPA with G₀W₀'s edge, and 0.38 higher in HSE06 (20 and 14% of G₀W₀'s gap). DD-PBE0's and HISS's differed from the RPA's by 2 and 4% of it (root mean squares), though their gaps are 19 and 23% wider. None of those was a one-electron level, or that of a hydroxyl's own search. Shallow forms may ionise in a larger cell. Nothing that this method gives for defects in this film has been checked against measurements. Against six measured amorphous oxides with Sn or Mg, HSE06's gaps were on average 31% too narrow, and HISS's and DD-PBE0's 12 and 15% off (root mean squares). What follows is of the same method in oxides of In, Ga and Zn alone. We found no measured thermodynamic level or formation energy of this defect in an amorphous film, so those and their trends with composition are unchecked. r²SCAN and HSE06 make H a shallow donor in crystalline ZnO, In₂O₃ and β-Ga₂O₃, as H or muonium is observed to be, while DD-PBE0 and HISS put its (+1/−1) level 0.3 eV under β-Ga₂O₃'s conduction edge. In dense amorphous InGaZnO₄ each method makes the lowest H⁺ stabler than the lowest H⁻ up to the conduction edge, in all eight cells, and in HSE06 no neutral atom was stable at any of 58 sites, as measured carriers and muons imply. A hydroxyl beside two trapped electrons, which was searched after that check, is stabler than the cell's lowest H⁺ at the edge in one of them in DD-PBE0 and HISS, and in none in r²SCAN or HSE06. With no bar set, H⁻'s filled level there (at the 50 or so sites where it stood out from the valence band) was on average 27% shallower in HSE06 than a measured state that grows with H but may be OH's, and 3 to 6% deeper in HISS and DD-PBE0. Five of hydrogen's harmonic wavenumbers in crystalline ZnO and In₂O₃ were 5.3% from measured ones in r²SCAN (root mean square, with the stretches' anharmonicity taken out), which just misses our bar of 5%. HSE06's gap of amorphous InGaZnO₄ is 21% under measured ones, and DD-PBE0's and HISS's are 8 to 9% over."], "members": [{"member": "cell 1, site 100", "note": "Its trapped form is shallow in r²SCAN.", "r²SCAN": -0.98, "HSE06": -1.14, "DD-PBE0": -1.13, "HISS": -1.04, "HSE06, relaxed": -1.15}, {"member": "cell 1, site 129", "r²SCAN": 0.09, "HSE06": -0.1, "DD-PBE0": -0.09, "HISS": -0.1, "HSE06, relaxed": -0.08}, {"member": "cell 1, site 82", "note": "Its trapped form is shallow in r²SCAN.", "r²SCAN": -0.71, "HSE06": -0.64, "DD-PBE0": -0.62, "HISS": -0.39, "HSE06, relaxed": -0.64}, {"member": "cell 2, site 126", "note": "Its trapped form is shallow in r²SCAN.", "r²SCAN": -0.39, "HSE06": -0.35, "DD-PBE0": -0.35, "HISS": 0.01, "HSE06, relaxed": -0.38}, {"member": "cell 2, site 140", "note": "Its trapped form is shallow in r²SCAN.", "r²SCAN": -0.95, "HSE06": -0.89, "DD-PBE0": -0.88, "HISS": -0.48, "HSE06, relaxed": -0.9}, {"member": "cell 2, site 80", "note": "Its defect led to a lower form of the cell.", "r²SCAN": -0.2, "HSE06": -0.35, "DD-PBE0": -0.35, "HISS": -0.27}, {"member": "cell 3, site 130", "note": "Its trapped form is shallow in r²SCAN.", "r²SCAN": -0.09, "HSE06": -0.06, "DD-PBE0": -0.05, "HISS": 0.17, "HSE06, relaxed": -0.06}, {"member": "cell 3, site 74", "note": "Its trapped form is shallow in r²SCAN.", "r²SCAN": -1.15, "HSE06": -1.02, "DD-PBE0": -1.02, "HISS": -0.74, "HSE06, relaxed": -1.01}, {"member": "cell 3, site 80", "note": "Its trapped form is shallow in r²SCAN.", "r²SCAN": -0.67, "HSE06": -0.61, "DD-PBE0": -0.6, "HISS": -0.4, "HSE06, relaxed": -0.61}, {"member": "cell 4, site 105", "note": "Its trapped form is shallow in r²SCAN.", "r²SCAN": -0.34, "HSE06": -0.45, "DD-PBE0": -0.44, "HISS": -0.31, "HSE06, relaxed": -0.44}, {"member": "cell 4, site 113", "note": "Its trapped form is shallow in r²SCAN.", "r²SCAN": -0.72, "HSE06": -0.78, "DD-PBE0": -0.76, "HISS": -0.56, "HSE06, relaxed": -0.81}, {"member": "cell 4, site 140", "note": "Its trapped form is shallow in r²SCAN.", "r²SCAN": -0.4, "HSE06": -0.44, "DD-PBE0": -0.41, "HISS": -0.23, "HSE06, relaxed": -0.45}, {"member": "cell 5, site 105", "r²SCAN": -0.97, "HSE06": -0.9, "DD-PBE0": -0.9, "HISS": -0.67, "HSE06, relaxed": -0.86}, {"member": "cell 5, site 115", "r²SCAN": -1.95, "HSE06": -1.95, "DD-PBE0": -1.95, "HISS": -1.99, "HSE06, relaxed": -1.95}, {"member": "cell 5, site 71", "note": "Its trapped form is shallow in r²SCAN.", "r²SCAN": -0.66, "HSE06": -0.71, "DD-PBE0": -0.69, "HISS": -0.61, "HSE06, relaxed": -0.73}, {"member": "cell 6, site 130", "note": "Its trapped form is shallow in r²SCAN.", "r²SCAN": -0.18, "HSE06": -0.17, "DD-PBE0": -0.15, "HISS": 0.27, "HSE06, relaxed": -0.21}, {"member": "cell 6, site 71", "note": "Its trapped form is shallow in r²SCAN.", "r²SCAN": -0.34, "HSE06": -0.41, "DD-PBE0": -0.4, "HISS": -0.23, "HSE06, relaxed": -0.44}, {"member": "cell 6, site 86", "note": "Its trapped form is shallow in r²SCAN.", "r²SCAN": 0.1, "HSE06": 0.11, "DD-PBE0": 0.11, "HISS": 0.37, "HSE06, relaxed": 0.12}], "agreement": {"margin": 0.05, "all methods": {"on_each_member's_sign": {"agree": 14, "disagree": 3, "too_close_to_tell": 1}, "on_each_pair's_order": {"agree": 124, "disagree": 9, "too_close_to_tell": 20}}, "HSE06 against r²SCAN": {"on_each_member's_sign": {"agree": 17, "disagree": 1}, "on_each_pair's_order": {"agree": 134, "disagree": 1, "too_close_to_tell": 18}, "mean_difference": -0.0194, "mean_absolute_difference_as_percent_of_the_mean_size": 12.0, "mean_absolute_difference_in_changes_between_members_as_percent_of_their_mean_size": 18.6}, "DD-PBE0 against r²SCAN": {"on_each_member's_sign": {"agree": 16, "disagree": 1, "too_close_to_tell": 1}, "on_each_pair's_order": {"agree": 133, "disagree": 1, "too_close_to_tell": 19}, "mean_difference": -0.00944, "mean_absolute_difference_as_percent_of_the_mean_size": 11.7, "mean_absolute_difference_in_changes_between_members_as_percent_of_their_mean_size": 18.4}, "HISS against r²SCAN": {"on_each_member's_sign": {"agree": 14, "disagree": 3, "too_close_to_tell": 1}, "on_each_pair's_order": {"agree": 125, "disagree": 9, "too_close_to_tell": 19}, "mean_difference": 0.184, "mean_absolute_difference_as_percent_of_the_mean_size": 37.0, "mean_absolute_difference_in_changes_between_members_as_percent_of_their_mean_size": 41.3}, "HSE06, relaxed against r²SCAN": {"on_each_member's_sign": {"agree": 16, "disagree": 1}, "on_each_pair's_order": {"agree": 118, "disagree": 1, "too_close_to_tell": 17}, "mean_difference": -0.0171, "mean_absolute_difference_as_percent_of_the_mean_size": 11.9, "mean_absolute_difference_in_changes_between_members_as_percent_of_their_mean_size": 18.8}}}, {"quantity": "the barrier of the lowest hop found at charge +1 (the proton moves to another O), in eV"}, {"quantity": "the barrier of the lowest hop found at charge −1 (H moves among the metals), in eV"}, {"quantity": "the barrier of the lowest hop found at charge −1 (from H on metal to a hydroxyl), in eV"}]}